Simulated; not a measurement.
{"formula": "CsOsWO6", "space_group": "Imma", "property": "orbital make-up of the electronic states", "method": {"name": "r²SCAN, with Löwdin's projections of the states", "program": "our DFT code", "known_error": "In our tests on 61 crystals, our DFT code and VASP agreed within 0.05 eV on a centre and 1 point on a share nine times in ten, but another choice of orbitals often changes a share by 10 to 60% of itself, and typically moves a centre by 0.1 eV, or by 0.3 for an early metal's d and 0.7 for a metal's p."}, "notes": ["Our DFT code projects the states on free atoms' orbitals, made orthogonal by Löwdin's method, and our own script averages over energy, so counts and shares are approximate.", "A shell's centre is the mean energy of the middle 80% of its filled states, over all its element's atoms, and its marks are the means around their 10% and 90% points. Its count includes its share of the bonds, so a formally empty shell has one too.", "What a shell has below the lowest energy that is counted, as in the 2s bands of N, O and F, is left out, so its count can be short.", "Energies are from the valence-band top, and states are counted down to −12 eV, or −17 for Cs 5p. A shell may have gaps between its marks, so its centre is a mean and needn't be a level. Weight in a distant band can pull a mark far out, and the centre too.", "The shares of the highest filled and the lowest empty state are means over any states that are degenerate with them. Those within 0.3 eV can differ, since a flatter band nearby can outweigh that state.", "The rest of the states lies in shells that aren't named, such as most elements' outer s, or in no orbital, as between the atoms. Most metals' empty p shells aren't projected on, so their neighbours' counts and shares take in part of that weight.", "The empty d shell of Cs isn't projected on, so the other atoms' shares take in part of that weight.", "The remaining notes are on the crystal's structure and ground state.", "With spin–orbit coupling a gap in r²SCAN is usually too narrow, so it needn't be nearer the real one than the gap without.", "The magnetic orders were compared without spin–orbit coupling, which is strong on Os, and can change which is lowest.", "r²SCAN can choose the wrong magnetic order, or give one to a crystal that really has none."], "caution": "The crystal's structure or ground state is in some doubt; see the notes after the results.", "structure": {"cell": {"a": 7.207, "b": 7.292, "c": 10.299}, "sites": [["Cs", "4e", 0, 0.25, 0.6208], ["Os", "4c", 0.25, 0.25, 0.25], ["W", "4a", 0, 0, 0], ["O", "4e", 0, 0.25, 0.3093], ["O", "4e", 0, 0.25, 0.938], ["O", "16j", 0.1875, 0.0639, 0.1211]], "relaxed_in": "r²SCAN", "starting_structure": "a calculated one from the Alexandria database"}, "values": {"filled_shells": {"Cs 5p": {"electrons_per_atom": 6.0, "centre_eV": -7.73, "lower_mark_eV": -8.1, "upper_mark_eV": -6.7}, "Os 5d": {"electrons_per_atom": 5.2, "centre_eV": -4.56, "lower_mark_eV": -7.9, "upper_mark_eV": -0.3}, "W 5d": {"electrons_per_atom": 3.1, "centre_eV": -5.78, "lower_mark_eV": -8.0, "upper_mark_eV": -3.4}, "O 2p": {"electrons_per_atom": 4.9, "centre_eV": -4.15, "lower_mark_eV": -7.4, "upper_mark_eV": -1.9}}, "shares_within_0.3_eV_of_the_valence_band_top_percent": {"O 2p": 48, "Os 5d": 46, "W 5d": 3, "the rest": 3}, "shares_within_0.3_eV_of_the_conduction_band_bottom_percent": {"Os 5d": 52, "O 2p": 27, "W 5d": 17, "the rest": 3}, "shares_of_the_highest_filled_state_percent": {"Os 5d": 49, "O 2p": 48, "the rest": 3}, "shares_of_the_lowest_empty_state_percent": {"Os 5d": 59, "O 2p": 20, "W 5d": 16, "the rest": 5}}, "ground_state": {"method": "r²SCAN", "program": "our DFT code", "energy_above_hull_meV_per_atom": 0, "magnetic_order": "antiferromagnetic"}, "notes_on_the_results": {"notes": ["The highest energy at which Cs 5p holds most of the states is −7.53 eV, with no empty range between that and the next filled states.", "These states are calculated without spin–orbit coupling, which would split Cs 5p, Os 5d and W 5d, and could mix or swap the make-up of the band edges.", "The remaining notes are on the crystal's structure and ground state.", "Without a U, the gap in r²SCAN of a compound with moments on an open d shell can be several times too narrow."]}, "run_times": {"this_property": ["Our DFT code, r²SCAN single point with density of states (18 atoms, 6×6×6 k-mesh, 11×11×11 k-mesh for the density of states, spin-polarised): 3.0 min on 16 vCPUs (Intel Xeon)."]}}